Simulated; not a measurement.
{"formula": "ErCd3", "space_group": "Cmcm", "property": "dilute substitutional solute", "of": {"solute": "Mn"}, "method": {"name": "r²SCAN supercell, relaxed in a fixed cell and corrected for its strain", "program": "our DFT code", "known_error": "In pure non-magnetic metals, plain r²SCAN missed 22 measured heats of solution by 0.13 eV on average and up to 0.5, 32 changes of volume by 0.6 Å³ and up to 3.8, with transition metals' the worst, and 18 bindings with a vacancy by 0.07 eV and up to 0.2, and all three heats at saturation were 0.3 to 0.7 eV too high; no compound was checked."}, "notes": ["One atom of Mn took the place of one of Cd or Er in a supercell of 48 atoms that repeats every 9.6 Å, and the atoms were relaxed in the fixed cell. Each of three unlike sites was calculated.", "No site between the atoms was calculated. Each cell was relaxed again after the Mn had been pushed 0.3 Å off its place, so that no symmetry could hold it. That gained no more than 0.02 eV. A lower form may still have been missed. Zero-point motion and the entropy of vibrations are left out. The 4f electrons of Er are held in the core, so their moments are left out, and their number can't change.", "An element's sites are numbered in the order in which the structure lists them.", "The remaining notes are on the crystal's structure and ground state.", "Er is calculated as trivalent, with its 4f electrons held in the core, so their moment and levels are left out. Its PAW file is pslibrary's, regenerated with an added f projector that was set by agreement with VASP."], "values": {"replaces": "Cd", "site": ["Cd", "8g", 0.215, 0.4053, 0.25], "heat_of_solution_from_its_element_eV": 0.49, "chemical_potential_of_the_replaced_atom_for_that_heat_from_its_element_eV": -0.17, "heat_of_solution_at_saturation_eV": 0.49, "change_of_volume_Å3_per_solute_atom": -3.6, "solute_moment_μB": 4.3}, "structure": {"cell": {"a": 7.085, "b": 10.733, "c": 4.796}, "sites": [["Er", "4c", 0, 0.1338, 0.25], ["Cd", "4c", 0, 0.6763, 0.25], ["Cd", "8g", 0.215, 0.4053, 0.25]], "relaxed_in": "r²SCAN", "starting_structure": "a calculated one from the Materials Project"}, "ground_state": {"method": "r²SCAN", "program": "our DFT code", "energy_above_hull_meV_per_atom": 0, "magnetic_order_without_4f_moments": "none"}, "notes_on_the_results": {"notes": ["Its heat of solution on Cd2 is 0.49 eV, counted from antiferromagnetic δ-Mn (space group Im-3m, lower in r²SCAN than its usual form). That is for the growth of the host that favours the solute most, with a chemical potential, counted from the element at 0 K, of −0.17 eV for Cd, in equilibrium with solid ErCd₂ from the Materials Project. The heat would be 0.49 eV on Cd1 and 0.64 eV on Er, in the growth that favours each. So those differences needn't be site preferences. The Mn prefers the site of Cd2 to that of Er by 0.58 eV where the host is grown poorest in Cd, and the site of Cd2 to that of Er by 0.01 eV where it is poorest in Er. None of the compounds of Mn that were calculated would form first in that growth, so the heat at saturation is the same. The higher the heat at saturation, the less dissolves.", "With the Mn on Cd2, relaxing moves the nearest atoms: 7 Cd by 0.05 Å inwards on average; 4 Er by 0.03 Å inwards. The Mn ends 0.09 Å off the site, and as nearest neighbours has 7 Cd at 2.92 to 3.19 Å and 4 Er at 3.13 to 3.30 Å. By the cell's stress and the host's bulk modulus, each atom of Mn would shrink the crystal by 3.6 Å³, or 16% of a mean atom's volume. The Mn has a moment of 4.27 μB. A real solute's may fluctuate or be screened, which this calculation can't show, and its size and heat depend on it. The cell has a net moment of 4.09 μB, along the solute's.", "On Cd1 the Mn would change the volume by −3.7 Å³, has a moment of 4.33 μB, and has 8 Cd at 2.92 to 3.18 Å and 2 Er at 3.17 Å. On Er it would change the volume by −8.5 Å³, has a moment of 4.37 μB, and has 12 Cd at 2.99 to 3.66 Å and 2 Er at 3.62 Å."]}, "run_times": {"this_property": ["Choice of a supercell: 3 s on 16 vCPUs (AMD EPYC).", "Our DFT code, r²SCAN single point, 2 runs (8 atoms, 768 k-points): 26 to 52 s each on 4 vCPUs.", "Our DFT code, r²SCAN single point, 7 runs: from 11 s (8 atoms, 768 k-points) to 9.8 min (48 atoms, 128 k-points, spin-polarised) on 16 vCPUs (Intel Xeon), summing to 27 min.", "Our DFT code, r²SCAN relaxation in a fixed cell, 12 runs (48 atoms, 16 k-points): from 59 s (4 steps) to 5.8 min (spin-polarised, 5 steps) on 16 vCPUs (Intel Xeon), summing to 33 min.", "Together these used 16 vCPU-hours.", "Its runs, timed or not, include those on the perfect crystal, but not any shared ones behind its elements' energies and its competing phases."]}}